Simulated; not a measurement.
{"formula": "AgGe2O2(AsO4)", "space_group": "C2/c", "property": "electric field gradients and quadrupole couplings", "method": {"name": "r²SCAN", "program": "dft", "known_error": "In our tests on 74 crystals, 83 quadrupole couplings of various elements lay typically 10% from the measured ones, and within 25% four times in five, though small ones can be far off."}, "notes": ["The gradients are for atoms at rest. Vzz is the tensor's principal value of largest size. A coupling is the size of eQVzz/h, for the isotope's tabulated quadrupole moment Q (Stone, IAEA, INDC(NDS)-0833, 2021). A site's number counts its element's sites in the structure's order.", "The remaining notes are on the crystal's structure and ground state.", "r²SCAN puts Cu's and Ag's filled d levels too high, so such a compound's gap is typically 0.8 to 1.5 eV too narrow, and can close."], "structure": {"cell": {"a": 10.476, "b": 9.503, "c": 5.582, "beta": 105.83}, "sites": [["Ag", "4e", 0, 0.0803, 0.25], ["Ge", "8f", 0.2265, 0.3995, 0.2216], ["As", "4e", 0, 0.717, 0.25], ["O", "8f", 0.1029, 0.1488, 0.6637], ["O", "8f", 0.1232, 0.2603, 0.103], ["O", "8f", 0.1986, 0.4625, 0.5013]], "relaxed_in": "r²SCAN", "starting_structure": "a calculated one from the Alexandria database"}, "values": {"sites": {"Ag": {"Vzz_1e21_V_per_m2": 5.93, "asymmetry": 0.25}, "Ge": {"Vzz_1e21_V_per_m2": -7.19, "asymmetry": 0.42, "isotope": "73Ge", "quadrupole_coupling_size_MHz": 34.1, "highest_NQR_line_MHz": 5.6}, "As": {"Vzz_1e21_V_per_m2": -21.7, "asymmetry": 0.22, "Vzz_axis": "along b", "isotope": "75As", "quadrupole_coupling_size_MHz": 163, "highest_NQR_line_MHz": 82.3}, "O1": {"Vzz_1e21_V_per_m2": 11.8, "asymmetry": 0.6, "isotope": "17O", "quadrupole_coupling_size_MHz": 7.28, "highest_NQR_line_MHz": 2.06}, "O2": {"Vzz_1e21_V_per_m2": 10.6, "asymmetry": 0.62, "isotope": "17O", "quadrupole_coupling_size_MHz": 6.59, "highest_NQR_line_MHz": 1.86}, "O3": {"Vzz_1e21_V_per_m2": 13.9, "asymmetry": 0.33, "isotope": "17O", "quadrupole_coupling_size_MHz": 8.61, "highest_NQR_line_MHz": 2.53}}}, "ground_state": {"method": "r²SCAN", "program": "dft", "energy_above_hull_meV_per_atom": 129, "magnetic_order": "none"}, "notes_on_the_results": {"notes": ["By Löwdin's projections, As's p orbital along the axis of Vzz holds 0.86 electrons, and the two across it 0.58 each on average. These counts move charge from anions to cations, so they compare only between sites with like neighbours, and to about 0.03 electron. In our tests such counts followed large changes of a gradient, but not always those of about 10%."]}, "run_times": {"this_property": ["r²SCAN single point with electric field gradients (20 atoms, 144 k-points): 9 s on 16 vCPUs (AMD EPYC).", "r²SCAN single point (20 atoms, 144 k-points): 12 s on 16 vCPUs (AMD EPYC).", "Together these used 5.6 vCPU-minutes."]}}